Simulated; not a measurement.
{"formula": "CrNiIr2", "space_group": "I4/mmm", "property": "magnetocrystalline anisotropy and orbital moments", "method": {"name": "r²SCAN with spin–orbit coupling, in the projected form, by second variation, summed by tetrahedra", "program": "dft", "known_error": "On 20 ferromagnetic metals in our tests, given their measured structures and orders, it had the measured easy direction for 16 and the anisotropy constant within a factor of two for 10, but another order can reverse its sign. r²SCAN has no unique form for spins that can tilt. On 60 random magnets with small cells, in the DFT code but with smearing, older PAW data and coarser k-meshes, the spin–orbit part in its multicollinear form, which we trust less, differed from the projected form's by a median of 21%, and had the other sign for 6. In the projected form, second variation came within 10% of self-consistent runs for 56 of the 58 of those that had both."}, "notes": ["With so heavy an element, second variation can be a third off a self-consistent result.", "The anisotropy is for 0 K, and includes the dipolar energy. We haven't tested the orbital moments against measurements.", "The remaining notes are on the crystal's structure and ground state.", "r²SCAN puts the magnetic metals Cr, Fe and Co too low in energy beside many of their compounds, so one that has been made can seem unstable, most of all where that element is among its competing phases.", "r²SCAN can give a metal moments that are too large, or that the real one lacks, and can choose the wrong order."], "caution": "The crystal's structure or ground state is in some doubt; see the notes after the results.", "structure": {"cell": {"a": 3.779, "c": 7.27}, "sites": [["Cr", "2a", 0, 0, 0], ["Ni", "2b", 0, 0, 0.5], ["Ir", "4d", 0, 0.5, 0.25]], "relaxed_in": "r²SCAN", "starting_structure": "a calculated one from the Alexandria database"}, "values": {"anisotropy_constant_MJ_per_m3": -2.69, "anisotropy_energy_meV_per_magnetic_atom": -0.44, "easy_plane_at_right_angles_to": "c", "direction_is_clear_of_the_k_point_error": true, "spin_magnetisation_T": 0.11, "orbital_moments_μB": {"spins along c": {"Cr": 0.01, "Ni": 0.054, "Ir": 0.121}, "spins along a": {"Cr": 0.033, "Ni": 0.031, "Ir": 0.114}}}, "ground_state": {"method": "r²SCAN", "program": "dft", "energy_above_hull_meV_per_atom": 79, "magnetic_order": "ferrimagnetic", "kind_of_order_is_decided_in_this_method": false}, "notes_on_the_results": {"notes": ["In the calculated order, spins are opposed in all of the Cr–Ni pairs at 2.67 Å and in all at 3.64 Å. The real crystal's pattern can be another.", "Spin–orbit coupling is added to the collinear state by second variation. In r²SCAN the spin moments within atomic spheres are Cr 2.13, Ni −0.83, Ir −0.48 μB. The magnetic atoms are taken to be those of Cr and Ni.", "The spins lie in the plane at right angles to c. Along c they cost 0.44 meV per magnetic atom more, so K = −2.69 MJ/m³, to within about 0.29 from the k-points and how they are summed. Within the plane, a is easier than [110] by 0.18 meV per magnetic atom.", "In meV per magnetic atom, the energy along a less that along c is made of −0.341 from spin–orbit coupling in second variation with smearing, −0.094 from removing the smearing and +0.000 from the dipolar fields between the atoms (without a sample's shape). Half the change in each element's spin–orbit energy is Cr +0.048, Ni +0.148, Ir −0.969. That splits what two elements cause together equally between them, and would add up to the first part if second order were exact. Here the shares add up to −0.773, which is far from it, so they are at best a rough guide to which element causes the anisotropy.", "Orbital moments are means over a site's atoms, projected on orthogonalised (Löwdin) atomic orbitals, in second variation, and positive where parallel to the atom's spin.", "The anisotropy field 2|K|/M would be 63.6 T, but no field, magnetic hardness or energy product is given as a value where μ₀M is under 0.2 T.", "The dipolar part is summed over the spin density of the run without spin–orbit coupling. It leaves out each atom's field on itself, taking an atom to be all the points that lie nearest to it.", "In its projected form, r²SCAN sees the spin density only along the direction that is being tested, so a tilt of the spins away from that direction has no exchange field.", "By the DFT code's own check, second variation's spin–orbit part may be off even in sign, through terms of higher order in the coupling or too coarse a k-mesh.", "The finest k-mesh has 23,328 points. The directions' energies are summed on it by tetrahedra, which have no smearing but converge more slowly with the k-mesh. The density, the spin and orbital moments and the elements' shares have a Gaussian smearing of 0.1 eV. The PAW data and the cutoff, of 627 eV, are the defaults of the DFT code.", "The remaining notes are on the crystal's structure and ground state.", "The magnetic order is undecided, since the lowest states are too close to rank with confidence."]}, "run_times": {"this_property": ["r²SCAN single point (4 atoms, 864 k-points, spin-polarised): 22 s on 4 vCPUs (Intel Xeon).", "NumPy and SciPy, dipolar sum over the spin density: 2 s on 4 vCPUs (Intel Xeon).", "r²SCAN single point with force-theorem magnetic anisotropy, continued from the converged state, 2 runs (4 atoms, 864 k-points, spin-polarised): 3.2 min (6,912-point k-mesh for the non-self-consistent bands) and 6.7 min (23,328-point k-mesh for the non-self-consistent bands) on 4 vCPUs (Intel Xeon).", "Together these used 41 vCPU-minutes."]}}